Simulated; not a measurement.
{"formula": "SrMgAu2Zn2", "space_group": "P-3m1", "property": "electric field gradients and quadrupole couplings", "method": {"name": "r²SCAN", "program": "dft", "known_error": "These runs use's own PAW data, which differ from the ground state's."}, "notes": ["The gradients are for atoms at rest. Vzz is the tensor's principal value of largest size. A coupling is the size of eQVzz/h, for the isotope's tabulated quadrupole moment Q (Stone, IAEA, INDC(NDS)-0833, 2021).", "Spin–orbit coupling is left out, which can move the gradients at and beside Au. In our tests it moved some heavy elements' by next to nothing, and Bi's in Bi₂Se₃ by over half."], "caution": "Some of these results are doubtful; see the notes after them.", "structure": {"cell": {"a": 4.485, "c": 7.256}, "sites": [["Sr", "1a", 0, 0, 0], ["Mg", "1b", 0, 0, 0.5], ["Au", "2d", "1/3", "2/3", 0.3045], ["Zn", "2d", "1/3", "2/3", 0.687]], "relaxed_in": "r²SCAN", "starting_structure": "a calculated one from the Alexandria database"}, "values": {"sites": {"Sr": {"Vzz_1e21_V_per_m2": -3.63, "asymmetry": 0.0, "isotope": "87Sr", "quadrupole_coupling_size_MHz": 26.8, "highest_NQR_line_MHz": 4.47}, "Mg": {"Vzz_1e21_V_per_m2": 0.72, "asymmetry": 0.0, "isotope": "25Mg", "quadrupole_coupling_size_MHz": 3.45, "highest_NQR_line_MHz": 1.04}, "Au": {"Vzz_1e21_V_per_m2": 19.7, "asymmetry": 0.0, "Vzz_axis": "along c (towards a neighbouring Zn)", "isotope": "197Au", "quadrupole_coupling_size_MHz": 261, "highest_NQR_line_MHz": 130}, "Zn": {"Vzz_1e21_V_per_m2": 6.15, "asymmetry": 0.0, "isotope": "67Zn", "quadrupole_coupling_size_MHz": 18.1, "highest_NQR_line_MHz": 5.44}}}, "ground_state": {"method": "r²SCAN", "program": "dft", "energy_above_hull_meV_per_atom": 0, "magnetic_order": "none"}, "notes_on_the_results": {"notes": ["By Löwdin's projections in the DFT code, Au's d orbitals hold 9.77 electrons, and dxy + dx²−y² − (dxz + dyz)/2 − dz² is −0.02, with z along the axis of Vzz. These counts move charge from anions to cations, so they compare only between sites with like neighbours, and to about 0.03 electron. A positive imbalance makes Vzz more positive, but uneven p orbitals, which aren't counted, often outweigh it.", "The gradient at Au is less sure than the known error says. Those of linear gold(I) were 11 to 38% too small, and those of square-planar gold(III) up to 1.9 mm/s off, most of all where the measured one is near zero.", "At Sr, Mg and Zn, a coarser mesh of k-points may change the gradient by up to a quarter, or by 0.04 × 10²¹ V/m² where it is small."]}, "run_times": {"this_property": ["r²SCAN single point with electric field gradients (6 atoms, 3,600 k-points): 2.1 min on 4 vCPUs (Intel Xeon).", "r²SCAN single point with electric field gradients on a coarser k-mesh as a check (6 atoms, 1,728 k-points): 15 s on 4 vCPUs (Intel Xeon).", "r²SCAN single point (6 atoms, 847 k-points): 21 s on 4 vCPUs (AMD EPYC).", "Together these used 11 vCPU-minutes."]}}